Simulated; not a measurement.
{"formula": "CaS", "space_group": "Fm-3m", "property": "doping limits", "method": {"name": "r²SCAN supercells of the charged native defects, at one k-point, corrected for their size, and set against HSE06's band edges", "program": "VASP 6.6.1, with our DFT code for the band edges and the permittivity, and pydefect 0.10.1 for the correction", "known_error": "Where two crystals' limits differed by 0.75 eV or more, the one with the lower value had reached the higher measured carrier density in 26 of 26 p-type pairs, mostly against three oxides, and 36 of 47 n-type ones, and in wide gaps the limits can be too hopeful by 0.7 eV or more."}, "notes": ["The limits are from vacancies of Ca and S; interstitial Ca and S; the antisites S on Ca and Ca on S. Net charges are in brackets, with any spin. With its electrons paired, each is taken at its usual charges, or, if it has none, at growing charges of both signs, up to one that is too great for it, and beyond 4 only as far as its ions' full charges lead. Unpaired electrons are tried where one of those states has a level for them. A listed state needn't be the defect's stable one anywhere in the gap, and at a high charge may include carriers that the host traps beside it. The supercell has 54 atoms, and its images lie 12.1 Å apart. There, at one mean-value k-point, away from Γ, VASP relaxed 29 defect structures with PBEsol, and then, with r²SCAN, each defect's best at each charge that it held. A relaxation stops, often at its first step in the second functional, once it is predicted to gain under 4 meV more in the first or 8 meV in the second, and that gain is counted. One that runs out of steps may have up to 50 meV left. The size correction (after Kumagai and Oba) uses a static permittivity of 10.8.", "A limit is the Fermi level at which the first of these native defects costs nothing, and says nothing of whether a dopant dissolves or is shallow.", "The remaining notes are on the crystal's structure and ground state.", "The gap in r²SCAN is typically 20 to 30% too narrow, by our tests."], "structure": {"cell": {"a": 5.696}, "sites": [["Ca", "4a", 0, 0, 0], ["S", "4b", 0.5, 0.5, 0.5]], "relaxed_in": "r²SCAN", "starting_structure": "a measured one from the Crystallography Open Database"}, "values": {"host_band_gap_eV": 3.42, "p_type_limit_above_valence_band_eV": -0.51, "n_type_limit_below_conduction_band_eV": -1.36, "growth_for_these_limits": "the best for each doping"}, "ground_state": {"method": "r²SCAN", "program": "our DFT code", "energy_above_hull_meV_per_atom": 0, "magnetic_order": "none"}, "notes_on_the_results": {"notes": ["Aligned by the mean electrostatic potential, HSE06's valence-band top lies 0.39 eV below r²SCAN's, and its conduction-band bottom 0.22 eV above r²SCAN's, whose gap is 2.81 eV with the supercell's settings. The chemical potentials are bounded by the crystal's competing phases, calculated in our DFT code with r²SCAN at 0 K. Any lower form of its own formula is ignored.", "p-type limit: −0.51 eV, counted from the valence-band top into the gap, and so inside the band. Only with the Fermi level there would the S vacancy (2+) cost nothing. In a gap this wide, the error in that edge leaves it open whether p-type doping is hindered. This is in the growth that favours p-type doping most, with chemical potentials, counted from the elements at 0 K, of −4.92 eV for Ca and 0.00 eV for S, in equilibrium with elemental S.", "In that growth, with the Fermi level at the valence-band top, the formation energies, in the order in which the donors would pin it, are 1.02 eV for the S vacancy (2+), 1.05 eV for S on Ca (2+), 6.05 eV for Ca on S (4+), 1.56 eV for S on Ca (+, spin 1/2), 3.63 eV for interstitial Ca (2+), 6.46 eV for Ca on S (3+, spin 1/2), 2.59 eV for the S vacancy (+, spin 1/2) and 8.23 eV for Ca on S (2+). Around the S vacancy (2+), its 6 nearest Ca (at first 2.85 Å away) move about 0.2 Å outwards.", "n-type limit: −1.36 eV, counted from the conduction-band bottom into the gap, and so inside the band. Only with the Fermi level there would the Ca vacancy (2−) cost nothing. This is in the growth that favours n-type doping most, with chemical potentials, counted from the elements at 0 K, of 0.00 eV for Ca and −4.92 eV for S, in equilibrium with elemental Ca.", "In that growth, with the Fermi level at the conduction-band bottom, the formation energies, in the order in which the acceptors would pin it, are 2.73 eV for the Ca vacancy (2−), 10.78 eV for S on Ca (4−), 9.90 eV for S on Ca (3−, spin 1/2), 7.17 eV for interstitial S (2−), 8.89 eV for S on Ca (2−), 7.50 eV for interstitial S (−, spin 1/2) and 10.58 eV for S on Ca (−, spin 1/2). Where a defect costs more at a greater charge, by these energies it never takes that charge with the Fermi level in the gap. Around the Ca vacancy (2−), its 6 nearest S (at first 2.85 Å away) move about 0.1 Å outwards.", "HSE06 often falls short in a gap this wide. DD-RSH-CAM, a hybrid whose exact exchange follows the crystal's screening in r²SCAN, puts the band edges 4.2 eV apart, by our DFT code and without spin–orbit coupling. With its edges in place of HSE06's, the same defects would give a p-type limit of −0.11 eV and an n-type limit of −0.95 eV. In our tests on four oxides and nitrides, published n-type limits lay within about 0.2 eV of DD-RSH-CAM's, and three p-type ones between the two hybrids'.", "S on Ca (4+) and S on Ca (3+) are left out, since each doesn't hold that charge here, and takes electrons from the valence band or from distant atoms. The S vacancy (2−), the S vacancy (−), Ca on S (2−) and Ca on S (−) are left out, since each doesn't hold that charge here, and gives electrons to the conduction band or to distant atoms. Whether a defect holds a charge was tested only in PBEsol or r²SCAN, so a state that is left out might be held with the Fermi level between r²SCAN's band edge and HSE06's. Both limits lie beyond r²SCAN's own band edges, so such a state could pin the Fermi level sooner. Far inside a band, a charge state that wasn't calculated can form first. So may one that the defect doesn't hold at the band's edge. Such a limit can therefore be too hopeful, by up to about 1 eV."]}, "run_times": {"this_property": ["Our DFT code, r²SCAN single point (2 atoms, 6×6×6 k-mesh): 4 s on 4 vCPUs (AMD EPYC).", "Our DFT code, HSE06 single point (2 atoms, 6×6×6 k-mesh): 4 s on 16 vCPUs (AMD EPYC).", "Our DFT code, r²SCAN single point with band energies (2 atoms, 7×7×7 k-mesh, bands at 4 k-points): 4 s on 4 vCPUs (AMD EPYC).", "Our DFT code, r²SCAN DFPT Γ-point phonons, permittivity and Born charges with their ground state (2 atoms, 6×6×6 k-mesh, further k-points of its own for the field's response): 8 s on 4 vCPUs (AMD EPYC).", "pydefect, finite-size charge corrections, 44 runs: 1 to 3 s each on 4 vCPUs, summing to 97 s.", "Our DFT code, r²SCAN DFPT permittivity and Born charges with their ground state (2 atoms, 6×6×6 k-mesh, further k-points of its own for the field's response): 7 s on 4 vCPUs (AMD EPYC).", "Our DFT code, RPA@r²SCAN dielectric matrix at one q-point with its ground state (2 atoms, 2×2×2 k-mesh, 415 empty bands, 150 eV screening cutoff): 2 s on 4 vCPUs (AMD EPYC).", "Our DFT code, DD-RSH-CAM single point (2 atoms, 6×6×6 k-mesh): 5 s on 16 vCPUs (AMD EPYC).", "Its runs, timed or not, include those on the perfect crystal, and any on an element, but not those behind its hull of competing phases."]}}